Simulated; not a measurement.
{"formula": "Sr4InGe", "space_group": "C2/c", "property": "magnetic ground state among collinear orders", "method": {"name": "r²SCAN", "program": "dft", "known_error": "On metals with no moment on V to Ni or in an f shell in our tests, it told rightly whether a magnet has a net moment or is an antiferromagnet in 4 of 7, gave moments to 7 of 18 that have no magnetic order, and made weak magnets' moments several times too large. Its competing phases and elements may have used any of our builds. Put on one zero, their energies agreed within 0.13 meV per atom in nine of ten, but about one magnetic run in fifty ended in another state."}, "notes": ["The moments are spins alone, and a site's is that within a sphere whose radius is about 0.4 of its atom's shortest bond."], "caution": "Some of these results are doubtful; see the notes after them.", "values": {"magnetic_order": "ferromagnetic", "kind_of_order_is_decided_in_this_method": false, "net_moment_μB_per_formula_unit": 0.12, "magnetisation_T": 0.006, "site_moments_μB": {"In": 0.14}, "spin_polarisation_at_fermi_level_percent": -70, "list_of_orders": [{"order": "parallel spins", "energy_meV_per_magnetic_atom": 0}, {"order": "no moments", "energy_meV_per_magnetic_atom": 5.5}]}, "structure": {"cell": {"a": 10.108, "b": 14.984, "c": 6.876, "beta": 116.13}, "sites": [["Sr", "8f", 0.1176, 0.1708, 0.072], ["Sr", "8f", 0.2084, 0.4356, 0.3057], ["In", "4e", 0, 0.6353, 0.25], ["Ge", "4e", 0, 0.0034, 0.25]], "relaxed_in": "r²SCAN", "starting_structure": "a calculated one from the Alexandria database"}, "ground_state": {"method": "r²SCAN", "program": "dft", "energy_above_hull_meV_per_atom": 63}, "notes_on_the_results": {"notes": ["By their coarse meshes of k-points, the list's energies can be several meV off.", "The polarisation is averaged over about 0.1 eV, and is negative since it favours the minority spin.", "The magnetic order is undecided, since a rougher run with opposed spins, which are slight within the atomic spheres, ended near or below parallel spins and wasn't followed up. The values are for the lowest of the other states. DFT often gives a metal weak moments that the real one lacks, so this one's may not be real.", "No state is clearly lower than this one, of those found from ten collinear starts. The list's distances and energies, per In, are from rougher runs with fewer k-points, on the structure relaxed from parallel spins. With the two compared states relaxed and with the full k-points, the best other state lies 6.8 meV per In higher. One rougher run, whose opposed spins are slight within the atomic spheres, ended 0.4 meV per In below parallel spins, and isn't counted among the other states. So parallel spins may lead by less or not at all."]}}